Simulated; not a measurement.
{"formula": "Mg2Al2Te5", "space_group": "P-3m1", "property": "one free layer's structure and bands, and the energy to peel it off the crystal", "method": {"name": "r²SCAN+rVV10, with HSE06 for the gap that is marked so", "program": "dft", "known_error": "In our tests its exfoliation energies lay within the wide scatter of measurements for three crystals and 35% under the one measurement for a fourth, the gaps of 11 monolayers were on average a fifth narrower than tunnelling spectra give on a substrate (which itself narrows them), and the ionisation energies of three dichalcogenides were within 0.15 eV of the usual values on a substrate, so that with the narrow gaps their affinities came out 0.4 to 0.6 eV too large, while wide-gap BN's ionisation energy was 1.5 eV too small. Those tests were all without HSE06."}, "notes": ["The layer's other figures leave out spin–orbit coupling.", "The shortest contact between the crystal's layers is Te–Te.", "The layer was relaxed with about 14 Å of vacuum between its images, keeping its symmetry, and wasn't tested for distortions or unstable vibrations. Its cell is converged to about 0.3% by its stress, with any steps made between relaxations in fixed cells.", "The space group and the ground state are the bulk crystal's, as are the sizes of the errors in the later notes, though their warnings about the method hold for the layer too.", "The remaining notes are on the crystal's structure and ground state.", "Without spin–orbit coupling, a narrow gap in r²SCAN+rVV10 of a compound of Sb, Te, Hg or Tl can be too wide as well as too narrow.", "With spin–orbit coupling a gap in r²SCAN+rVV10 is usually too narrow, so it needn't be nearer the real one than the gap without."], "caution": "Some of these results are doubtful; see the notes after them.", "values": {"exfoliation_energy_meV_per_Å2": 14.2, "exfoliation_energy_meV_per_atom": 24, "layer_band_gap_eV": 1.34, "layer_gap_is_direct": null, "layer_least_direct_gap_eV": 1.4, "layer_least_direct_gap_at": "Γ", "layer_band_gap_hse06_eV": 1.61, "layer_band_gap_with_spin_orbit_eV": 1.08, "layer_ionisation_energy_eV": 4.66, "layer_electron_affinity_eV": 3.33, "layer_magnetic_order": "none", "layer_thickness_between_outermost_nuclei_Å": 13.89, "layer_strain_when_freed_percent": 0.0, "layer_spacing_in_the_crystal_Å": 17.47, "shortest_contact_between_layers_Å": 4.32}, "structure": {"free_layer": {"layer_group_in_its_standard_setting": "p-3m1", "cell": {"a": 4.215, "b": 4.215, "gamma": 120.0}, "columns": ["element", "x", "y", "height_Å"], "atoms": [["Mg", 0.3333, 0.6667, -1.729], ["Mg", 0.6667, 0.3333, 1.729], ["Al", 0.6667, 0.3333, -5.768], ["Al", 0.3333, 0.6667, 5.768], ["Te", 0.3333, 0.6667, -6.947], ["Te", 0.6667, 0.3333, -3.25], ["Te", 0.0, 0.0, 0.0], ["Te", 0.3333, 0.6667, 3.25], ["Te", 0.6667, 0.3333, 6.947]], "relaxed_in": "r²SCAN+rVV10"}, "bulk_crystal": {"cell": {"a": 4.215, "c": 17.465}, "sites": [["Mg", "2d", "1/3", "2/3", 0.099], ["Al", "2d", "1/3", "2/3", 0.6697], ["Te", "1a", 0, 0, 0], ["Te", "2d", "1/3", "2/3", 0.3978], ["Te", "2d", "1/3", "2/3", 0.8139]], "relaxed_in": "r²SCAN+rVV10", "starting_structure": "a calculated one from the Alexandria database"}}, "ground_state": {"method": "r²SCAN+rVV10", "program": "dft", "energy_above_hull_meV_per_atom": 32, "magnetic_order": "none"}, "notes_on_the_results": {"notes": ["The layer's gap comes out indirect, with its valence top at a point 0.1 of the way from Γ to M and its conduction bottom at M, but by under 0.1 eV, too little for the method to settle.", "In HSE06, by the DFT code, at the same positions and without spin–orbit coupling, the layer's gap is 1.61 eV, direct or nearly so. The crystal's gap in HSE06 is 1.44 eV.", "In the DFT code's r²SCAN+rVV10, the layer's gap is 1.08 eV with spin–orbit coupling and 1.34 eV without."]}, "run_times": {"this_property": ["r²SCAN+rVV10 single point, 6 runs (9 atoms): from 8 s (25 k-points, cell with vacuum) to 17 s (72 k-points) on 4 vCPUs (AMD EPYC), summing to 73 s.", "r²SCAN+rVV10 relaxation in a fixed cell, 2 runs (9 atoms, 36 k-points, cell with vacuum): 14 s (2 steps) and 18 s (5 steps) on 4 vCPUs (AMD EPYC).", "r²SCAN+rVV10 single point with band energies, 10 runs (9 atoms, 36 k-points, cell with vacuum): from 12 s (bands at 11 k-points) to 19 s (bands at 27 k-points) on 4 vCPUs (AMD EPYC), summing to 2.5 min.", "HSE06 single point with band energies, 2 runs (9 atoms, bands at 3 k-points): 32 s (49 k-points, cell with vacuum) and 34 s (98 k-points) on 16 vCPUs (AMD EPYC).", "r²SCAN+rVV10+SOC single point with band energies, 2 runs (9 atoms, 25 k-points, cell with vacuum): 10 s (with a search for the band edges over many further k-points) and 11 s (bands at 11 k-points) on 16 vCPUs (AMD EPYC).", "Together these used 40 vCPU-minutes."]}}